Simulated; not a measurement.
{"formula": "Sr5Ti2N6", "space_group": "C2/c", "property": "band gap under pressure", "method": {"name": "r²SCAN, from cells of slightly less and more volume with the shape and atoms relaxed, at 0 K", "program": "dft", "known_error": "In our tests of r²SCAN on nine mostly stiff crystals without moments, the gap's dE/d ln V was on average 1.0 eV from the measured one and its dE/dP 7 meV per GPa, though a soft crystal's error per GPa can be many times that."}, "notes": ["The remaining notes are on the crystal's structure and ground state.", "The gap in r²SCAN is typically 20 to 30% too narrow, by our tests."], "caution": "Some of these results are doubtful; see the notes after them.", "values": {"gap_slope_with_pressure_meV_per_GPa": null, "gap_slope_with_log_volume_eV": null, "least_direct_gap_slope_with_log_volume_eV": -5.47, "hydrostatic_bulk_modulus_GPa": 69.5}, "structure": {"cell": {"a": 10.581, "b": 6.826, "c": 13.593, "beta": 101.83}, "sites": [["Sr", "4e", 0, 0.1426, 0.25], ["Sr", "8f", 0.0402, 0.2371, 0.0012], ["Sr", "8f", 0.1559, 0.3812, 0.7213], ["Ti", "8f", 0.224, 0.3905, 0.4285], ["N", "8f", 0.0555, 0.4847, 0.3761], ["N", "8f", 0.1479, 0.0261, 0.6444], ["N", "8f", 0.2121, 0.1044, 0.4266]], "relaxed_in": "r²SCAN", "starting_structure": "a calculated one from the Materials Project"}, "ground_state": {"method": "r²SCAN", "program": "dft", "energy_above_hull_meV_per_atom": 35, "band_gap_eV": 2.04, "magnetic_order": "none"}, "notes_on_the_results": {"notes": ["With 2% less and more volume (steps of 0.02 in ln V), and the shape and atoms relaxed, the pressure changes by +1.45 and −1.33 GPa, which is a bulk modulus of 69.5 GPa. Each 1% of volume changes a by 0.29%, b by 0.60% and c by 0.13%, and the angles too.", "The r²SCAN gap changes by +84 meV when squeezed and by −102 meV when stretched. Those make no single slope, as the top of the valence bands moves to another k-point when stretched. The squeezed side alone gives a dE/d ln V of −4.18 eV and the stretched side −5.09, and neither counts as a result.", "The least direct gap changes by +112 meV when squeezed and by −107 meV when stretched, so its dE/d ln V is −5.47 eV and its dE/dP is 78.7 meV per GPa.", "The remaining notes are on the crystal's structure and ground state.", "The crystal lies 35 meV per atom above another structure of this formula, one built by analogy with a form of Ba₅Ti₂N₆, in space group P-1."]}, "run_times": {"this_property": ["r²SCAN relaxation in a fixed cell, 9 runs (26 atoms, 96 k-points): from 23 s (1 step) to 92 s (5 steps) on 16 vCPUs (Intel Xeon), summing to 7.3 min.", "r²SCAN single point with band energies, 3 runs (26 atoms, 24 k-points, bands at 44 k-points): 17 to 20 s each on 16 vCPUs (Intel Xeon), summing to 56 s.", "Together these used 2.2 vCPU-hours."]}}